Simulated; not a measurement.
{"formula": "Hf3ZrCo2", "space_group": "Pmc2_1", "property": "electric field gradients and quadrupole couplings", "method": {"name": "r²SCAN", "program": "dft", "known_error": "In our tests on 74 crystals, 83 quadrupole couplings of various elements lay typically 10% from the measured ones, and within 25% four times in five, though small ones can be far off."}, "notes": ["The gradients are for atoms at rest. Vzz is the tensor's principal value of largest size. A coupling is the size of eQVzz/h, for the isotope's tabulated quadrupole moment Q (Stone, IAEA, INDC(NDS)-0833, 2021). A site's number counts its element's sites in the structure's order.", "Spin–orbit coupling is left out, which can move the gradients at and beside Hf. In our tests it moved some heavy elements' by next to nothing, and Bi's in Bi₂Se₃ by over half.", "The remaining notes are on the crystal's structure and ground state.", "r²SCAN puts the magnetic metals Cr, Fe and Co too low in energy beside many of their compounds, so one that has been made can seem unstable, most of all where that element is among its competing phases."], "caution": "Some of these results are doubtful; see the notes after them.", "structure": {"cell": {"a": 4.387, "b": 7.799, "c": 6.338}, "sites": [["Hf", "2a", 0, 0.077, 0], ["Hf", "2a", 0, 0.335, 0.366], ["Hf", "2b", 0.5, 0.1629, 0.66], ["Zr", "2b", 0.5, 0.4191, 0.0251], ["Co", "2a", 0, 0.3328, 0.7658], ["Co", "2b", 0.5, 0.1633, 0.2591]], "relaxed_in": "r²SCAN", "starting_structure": "a calculated one from the Alexandria database"}, "values": {"sites": {"Hf1": {"Vzz_1e21_V_per_m2": -7.8, "asymmetry": 0.03, "isotope": "177Hf", "quadrupole_coupling_size_MHz": 636, "highest_NQR_line_MHz": 136}, "Hf2": {"Vzz_1e21_V_per_m2": 10.4, "asymmetry": 0.78, "isotope": "177Hf", "quadrupole_coupling_size_MHz": 843, "highest_NQR_line_MHz": 169}, "Hf3": {"Vzz_1e21_V_per_m2": 12.1, "asymmetry": 0.1, "isotope": "177Hf", "quadrupole_coupling_size_MHz": 982, "highest_NQR_line_MHz": 210}, "Zr": {"Vzz_1e21_V_per_m2": -2.43, "asymmetry": 0.45, "isotope": "91Zr", "quadrupole_coupling_size_MHz": 10.4, "highest_NQR_line_MHz": 2.99}, "Co1": {"Vzz_1e21_V_per_m2": 3.17, "asymmetry": 0.83, "Vzz_axis": "at 32° to its shortest bond (to Hf)", "isotope": "59Co", "quadrupole_coupling_size_MHz": 32.1, "highest_NQR_line_MHz": 6.38}, "Co2": {"Vzz_1e21_V_per_m2": 3.69, "asymmetry": 0.27, "Vzz_axis": "at 26° to its shortest bond (to Zr)", "isotope": "59Co", "quadrupole_coupling_size_MHz": 37.5, "highest_NQR_line_MHz": 7.97}}}, "ground_state": {"method": "r²SCAN", "program": "dft", "energy_above_hull_meV_per_atom": 68, "magnetic_order": "none"}, "notes_on_the_results": {"notes": ["By Löwdin's projections, Co1's d orbitals hold 7.89 electrons, and dxy + dx²−y² − (dxz + dyz)/2 − dz² is −0.02, with z along the axis of Vzz; Co2's d orbitals hold 7.89 electrons, and dxy + dx²−y² − (dxz + dyz)/2 − dz² is 0.00, with z along the axis of Vzz. These counts move charge from anions to cations, so they compare only between sites with like neighbours, and to about 0.03 electron. A positive imbalance makes Vzz more positive, but uneven p orbitals, which aren't counted, often outweigh it.", "At Hf1, Hf2, Hf3 and Zr, a coarser mesh of k-points may change the gradient by up to a quarter, or by 0.04 × 10²¹ V/m² where it is small.", "Where the asymmetry is near 1, Vzz's sign and axis say little."]}, "run_times": {"this_property": ["r²SCAN single point with electric field gradients, 2 runs (12 atoms): 35 s (420 k-points) and 41 s (840 k-points) on 16 vCPUs (AMD EPYC).", "r²SCAN single point (12 atoms, 420 k-points): 46 s on 16 vCPUs (AMD EPYC).", "Together these used 33 vCPU-minutes."]}}